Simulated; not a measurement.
{"material": "amorphous Y₀.₇Ba₀.₃O₁.₃₅ on GaN", "family": "amorphous insulators on GaN and silicon carbide", "design": {"channel": "GaN", "host": "Y", "guest": "Ba", "share": 0.3, "nitrogen": 0}, "what": "band alignment of amorphous Y₀.₇Ba₀.₃O₁.₃₅ on GaN(0001)", "method": "The line-up is the mean of 10 stacks in r²SCAN, and the insulator's edges are the median of 6 vibrating cells in dielectric-dependent PBE0. All were quenched with the learned potential PET-MAD. The channel's edges are HSE06's, with spin–orbit coupling. The code is our DFT code, but for the channel's lattice and spin–orbit shift and the permittivity, which are VASP's. The interfaces are abrupt, with no interlayer. A stack has a gap if r²SCAN gives it over 0.3 eV at its one k-point. The others are averaged in, and the barriers are unsound if they are the majority. The optical permittivity is from r²SCAN in VASP.", "check_against_measurements": {"summary": "Barriers for holes were compared with 18 photoemission values from three groups, mostly of simple oxides on GaN. A change of insulator within one group's values was 0.63 eV off, against 1.03 eV for predicting no change, but among the metal oxides alone it was hardly better than predicting no change. Barriers for electrons failed the same check (1.6 eV off, no better than no change), and oxynitrides, the interface's own dipole and the other properties are unchecked.", "properties": {"barrier for holes": {"bar": "missed, with an error in a change of 0.63 eV, where 0.5 was allowed and predicting no change gives 1.03", "least_change_taken_as_resolved": "0.65 eV"}}, "failed": {"barrier for electrons": "an error in a change of 1.63 eV, against a bar of 0.50 and 1.60 for predicting no change"}}, "known_limit": "Against 12 measured cases on GaN and SiC, ten of this method's conduction edges were within about 0.8 eV, as often high as low. MgO's was about 3 eV too low, and that of an oxide of Al and Ti 1.5 eV too high. So a change in the barrier for electrons between insulators was no better than predicting none.", "caveats": ["By our own rule, a cell is partly crystallised if its cations' strongest Bragg peak is over half a perfect crystal's. Glassy ones have 0.15 to 0.4 of it, and some lie between.", "The hybrid's gaps of these glasses can miss those of real films by about 2 eV either way. Silica's is 9.9 eV against a measured 8.9 (Afanas'ev and Stesmans, 2000), and MgO's barriers on GaN are 2.3 eV for holes and 0.1 for electrons, against a measured 1.2 and 2.8 (Supardan and colleagues, 2019)."], "percent_of_stacks_with_a_gap": 100.0, "channel_gap_ev": 3.154, "values": {"electron_barrier_ev": 1.398, "hole_barrier_ev": 0.602, "insulator_gap_ev": 5.155, "density_g_cm3": 4.937, "optical_permittivity": 3.595}, "standard_errors_of_sampling": {"electron_barrier_ev": 0.14, "hole_barrier_ev": 0.136, "insulator_gap_ev": 0.092, "density_g_cm3": 0.025, "optical_permittivity": 0.019}, "partly_crystallised_but_counted_with_the_rest": {"stacks": "0 of 10", "cells_of_the_glass": "0 of 6"}, "definitions": "The barrier for holes is the channel's valence edge less the insulator's, and that for electrons is the insulator's conduction edge less the channel's. By our own rule, the glass's valence edge passes over one filled level for every 20 anions, which in oxides usually puts it 0.2 to 0.7 eV under the highest, and with nitrogen can put it further. Its conduction edge passes over up to as many empty levels that are spread over fewer than ten atoms.", "run_times": ["r²SCAN and HSE06 on the channel's crystal in our DFT code (4 atoms): 11 s on 16 vCPUs (Intel Xeon).", "melt, quench and vibrations of the glass with PET-MAD, 6 runs (94 atoms): 1,695 to 3,672 s each on 4 vCPUs (AMD EPYC).", "r²SCAN relaxation of the glass in our DFT code, 6 runs (94 atoms): 184 to 677 s each on 16 vCPUs (Intel Xeon).", "levels of the glass in our DFT code, once with HSE06 and twice with dielectric-dependent PBE0, 6 runs (94 atoms): 364 to 770 s each on 16 vCPUs (Intel Xeon).", "melt and quench of the insulator on the channel with PET-MAD, 10 runs (278 atoms): 1,029 to 1,804 s each on 16 vCPUs (AMD EPYC).", "r²SCAN relaxation of the stack in our DFT code, 10 runs (368 atoms): 343 to 2,339 s each on 16 vCPUs (Intel Xeon)."]}